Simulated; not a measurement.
{"formula": "Mn2Ni9In", "space_group": "P4/mmm", "property": "optical response and colour of a metal", "method": {"name": "r²SCAN", "program": "dft", "known_error": "In our tests on 21 metals, its reflectance near 633 nm missed the measured one by 4 percentage points in the median, but by 19 to 28 in copper, TiN and AuAl₂, and in an earlier test by 38 in VN."}, "notes": ["The spectrum is that of independent particles, without local fields or spin–orbit coupling. The free electrons' damping isn't calculated, but taken as 0.1 eV. The transitions between bands are smeared by 0.1 eV, and their lifetimes, which would smooth peaks and dips, are left out.", "A reflectance is a flat surface's at normal incidence, and the colour is that of its mirror reflection in daylight. They and ε are means over polarisations. The film is free-standing and has that mean ε, and the sunlight is AM1.5G. The sphere is far smaller than the wavelength, and a value for a range is a mean over photon energy.", "These are the figures of the magnetic order that is given, and can change much with that order. The plasma energy and colour can be far off if the moments are false.", "The lowest plasmon is taken as the first energy at which ε₁ rises through zero with an ε₂ under 2, or under 5 if that zero is sharp. The strongest peak of energy loss can lie far higher. Over 8 eV ε₁ often grazes zero, so the plasmon can be many eV wide, and another zero could have counted. Its energy hasn't been tested against measurement.", "The remaining notes are on the crystal's structure and ground state.", "r²SCAN can give a metal moments that are too large, or that the real one lacks, and can choose the wrong order."], "caution": "The crystal's structure or ground state is in some doubt; see the notes after the results.", "values": {"unscreened_plasma_energy_of_free_electrons_eV": 5.04, "least_unscreened_plasma_energy_over_polarisations_eV": 4.75, "polarisation_of_plasmon_and_onset": "none, as they are those of the mean ε", "lowest_plasmon_eV": 11.19, "interband_onset_eV": null, "reflectance_percent": {"450 nm": 57, "550 nm": 62, "633 nm": 62, "650 nm": 62}, "permittivity_at_633_nm": {"ε1": -5.5, "ε2": 26}, "interband_ε2": {"0.5 eV": 44, "0.75 eV": 38, "1 eV": 33, "1.25 eV": 32, "1.5 eV": 27, "2 eV": 25, "3 eV": 14, "5 eV": 7.3}, "plasmonic_quality_−ε1/ε2_at_633_nm": 0.22, "colour_CIELAB": {"L*": 83, "a*": -1, "b*": 3, "C*": 3}, "sunlight_absorbed_by_an_opaque_piece_percent": 36, "daylight_through_a_10_nm_film_percent": 19, "width_of_hyperbolic_range_eV": 0.0, "absorption_of_a_small_sphere_in_water_um2_per_um3": {"400 to 700 nm": 14, "700 to 1350 nm": 4.6}, "mean_interband_ε2_from_800_to_2500_nm": 34}, "structure": {"cell": {"a": 3.609, "c": 10.746}, "sites": [["Mn", "2g", 0, 0, 0.3382], ["Ni", "1c", 0.5, 0.5, 0], ["Ni", "2e", 0, 0.5, 0.5], ["Ni", "2h", 0.5, 0.5, 0.3376], ["Ni", "4i", 0, 0.5, 0.1777], ["In", "1a", 0, 0, 0]], "relaxed_in": "r²SCAN", "starting_structure": "a calculated one from the Alexandria database"}, "ground_state": {"method": "r²SCAN", "program": "dft", "energy_above_hull_meV_per_atom": 32, "magnetic_order": "ferromagnetic", "kind_of_order_is_decided_in_this_method": false}, "notes_on_the_results": {"notes": ["The free electrons' plasma energy is 5.04 eV (5.2 across c and 4.7 along c). With the transitions between bands, the lowest plasmon lies at 11.19 eV, where the mean ε₁ rises through zero and ε₂, with the free electrons' part, is 2.0.", "The mean ε₂ of the transitions between bands is already over 1 at 0.3 eV, the lowest energy that is looked at, so no onset is given. A clear window, in which it stays under 1 just above the plasmon, is looked for only where the plasmon lies under 5 eV.", "At 633 nm, depending on the polarisation, it reflects 60% across c and 65% along c, a contrast of 5 points.", "The absorption of a small sphere of it in water has no strong, clear peak between 0.5 and 5 eV, but rises to 66 μm² per μm³ by 5 eV. The sphere's plasmon needs ε₁ near −3.5 and a small ε₂.", "From 1.48 eV to 1.71 eV, ε₁ is negative for one polarisation and positive for another. But to count as hyperbolic it has to be larger in size than ε₂ in both, and no such range is 0.05 eV wide. Within that stretch it comes nearest at 1.60 eV, where ε is −3.9 + 26i across c and 4.5 + 30i along c.", "The remaining notes are on the crystal's structure and ground state.", "The magnetic order is undecided, since the lowest states are too close to rank with confidence."]}, "run_times": {"this_property": ["r²SCAN single point with independent-particle optics (12 atoms, 784 k-points, 196-point k-mesh for the optics, 212 bands, k·p interpolation between the k-points, spin-polarised): 80 s on 16 vCPUs (AMD EPYC)."]}}